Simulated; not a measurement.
{"formula": "Mg(ClO3)2·2H2O", "space_group": "P2_1/c", "property": "lattice thermal conductivity", "of": {"temperature_K": 300}, "method": {"name": "the phonons' Boltzmann equation with three-phonon, four-phonon and isotope scattering, and wave-like tunnelling between branches, on forces from r²SCAN+rVV10", "program": "The DFT code, phono3py 4.13 and FourPhonon 1.3, with our own scripts for the force constants", "known_error": "In our tests near 300 K, some in PBEsol, crystals that were too anharmonic for this method or had imaginary modes came out at 0.3 to 4 times the measured value."}, "notes": ["The crystal is taken as perfectly ordered, and any mixing of its elements on one kind of site, as in a solid solution, would usually lower the conductivity, and greatly if their masses differ widely.", "An element's sites are numbered in the order in which the structure lists them.", "Wavevectors q are in the reciprocal axes of the conventional cell.", "The remaining notes are on the crystal's structure and ground state.", "The gap in r²SCAN+rVV10 is typically 20 to 30% too narrow, by our tests."], "caution": "Some of these results are doubtful; see the notes after them.", "structure": {"cell": {"a": 6.223, "b": 5.328, "c": 9.78, "beta": 97.26}, "sites": [["Mg", "2a", 0, 0, 0], ["H", "4e", 0.2686, 0.1455, 0.4174], ["H", "4e", 0.3868, 0.2381, 0.0507], ["Cl", "4e", 0.2444, 0.6683, 0.2579], ["O", "4e", 0.0351, 0.6971, 0.3188], ["O", "4e", 0.1978, 0.7602, 0.6099], ["O", "4e", 0.269, 0.2078, 0.9767], ["O", "4e", 0.3939, 0.6384, 0.827]], "relaxed_in": "r²SCAN+rVV10", "starting_structure": "a calculated one from the Materials Project"}, "values": {"conductivity_W_per_m_K": null}, "ground_state": {"method": "r²SCAN+rVV10", "program": "dft", "energy_above_hull_meV_per_atom": 56, "magnetic_order": "none"}, "notes_on_the_results": {"notes": ["The conductivity isn't settled, since the calculation gives its phonons a mean width of 25.2% of their frequencies, counting none as over 100%, which is too wide for the method, whose limit is 8%. That width may be the method's error, since the crystal has stiff bonds, with phonons up to 3642 cm⁻¹, and where such bonds swing, as in a molecular ion, this method can overstate four-phonon scattering. Without four-phonon scattering, whose calculated rates are unsure once they are so high, the mean width would be 3.9%. The fitted force constants give no imaginary phonon.", "Much of the heat would pass by tunnelling between modes, which this method overestimates in a crystal of weakly bound layers, chains or molecules. The solution itself came to 1.64 W/(m K), as a mean over directions. That and the figures below may be far off, and count as no values. In our tests, crystals that were too anharmonic mostly came out at 0.4 to 0.9 times their measured conductivities, but CuI at 4 times. The force constants were fitted to the forces in 70 randomly displaced supercells, with Born charges found by perturbation theory with r²SCAN.", "By direction, the solution came to 1.38 W/(m K) along a, 1.45 along b and 1.98 along c, and its principal values are 1.20, 1.45 and 2.27. The lowest lies 24° from a. The lowest isn't settled, since much of it is tunnelling between modes, which this method overestimates across weakly bound layers or chains.", "The heat capacity is 2.35 MJ/(m³ K). In displacements as large as classical thermal motion's, the cubic forces are 17% of the harmonic ones. The strongest bonds set that figure, which says little of a loosely held atom. Over all the modes, most of which carry little heat, the phonons' widths are on average 25.2% of their frequencies, and would be 3.9% without four-phonon scattering. Four-phonon collisions make 45% of the scattering of those that carry the heat.", "Half of the heat is carried by phonons below 45 cm⁻¹, and nine tenths below 164, in a spectrum that reaches 3642 and whose widest gap runs from 1682 to 3513. Half is carried by free paths of over 5.7 nm, in modes that hold 0.74% of the heat capacity. Half is carried by phonons that are faster than 2.3 km/s, and half by those that live longer than 2.4 ps. These medians follow whichever modes still carry the heat, so more scattering can raise them.", "By frequency, in steps of 25 cm⁻¹ from zero, the shares of the heat are 11, 48, 17, 8, 3, 2, 3, 2, 2 and 1%, with 4% above 250. By branch, counted from the lowest at each wavevector, the first 6 carry 24, 29, 20, 4, 2 and 2%, and the other 84 together 18%.", "These are the 8 modes with the largest shares of the heat on this mesh of 147 wavevectors, each with its number of equivalent wavevectors, its frequency, speed and lifetime, and their joint share: branch 3 at q = (0, 1/7, 0), ×2, 35 cm⁻¹, 3.7 km/s, 8.1 ps, 6.3%; branch 3 at q = (1/7, 0, 0), ×2, 32 cm⁻¹, 4.3 km/s, 6.1 ps, 4.9%; branch 2 at q = (1/7, 0, 0), ×2, 22 cm⁻¹, 2.8 km/s, 12 ps, 4.3%; branch 1 at q = (1/7, 1/7, 0), ×4, 24 cm⁻¹, 2.1 km/s, 8.4 ps, 3.6%; branch 2 at q = (0, 1/7, 0), ×2, 27 cm⁻¹, 3.0 km/s, 6.8 ps, 3.4%; branch 2 at q = (1/7, 1/7, 0), ×4, 35 cm⁻¹, 2.8 km/s, 4.5 ps, 3.2%; branch 3 at q = (1/7, 1/7, 0), ×4, 45 cm⁻¹, 3.5 km/s, 2.7 ps, 3.0%; branch 2 at q = (0, 1/7, 1/3), ×4, 40 cm⁻¹, 2.9 km/s, 2.5 ps, 2.3%. The modes nearest Γ also stand for the longer waves that the mesh misses, so their shares, and those of the lowest frequencies, depend on the mesh. The four-phonon rates are sampled at random, so the lifetime and share of a mode that is scattered mostly that way can be far off.", "It would be 38% higher without four-phonon scattering, the same with one isotope of each element, and the same by relaxation times. Tunnelling between modes gives 67% of it, or 1.1 W/(m K), which is left out of the shares of the heat above. Our own correction for the longest sound waves, which phono3py's mesh samples poorly, gives 6% of the conductivity. In grains of 100 nm, whose walls scatter every phonon, it is 1.59 W/(m K), or 97% as much. That includes 1.1 W/(m K) of tunnelling, which was calculated again with the walls' scattering added to the modes' widths. Of the heat in those grains, tunnelling aside, half is carried below 45 cm⁻¹ and nine tenths below 172, and the lowest three branches carry 70%. Tunnelling isn't calculated again for the mean values without four-phonon scattering and with one isotope of each element, but is held at 1.1 W/(m K).", "By the fitted force constants, the lowest optical mode at Γ is 70 cm⁻¹, with 61% of its kinetic energy on O (22% on O2 and 18% on O1) and 38% on Cl; and the lowest mode of the waves that double the cell, at q = (1/2, 0, 0), is 39 cm⁻¹, moving the atoms mostly along b, with 61% of its kinetic energy on O (26% on O2 and 16% on O3), 23% on Cl and 14% on Mg. Under 40 cm⁻¹ the fit can be off by tens of cm⁻¹, and can hide a weak instability. A mode can be low because its atoms are heavy, so these shares needn't show which atom is held most loosely.", "At 300 K its phonons are strongly damped. Heat then also shifts their frequencies, which is left out, and can change the value by a third or more. The widths and the four-phonon share may be too high, and the conductivity too low, since the crystal has stiff bonds, with phonons up to 3642 cm⁻¹, and where such bonds swing, as in a molecular ion, this method can overstate four-phonon scattering. Hydrogen's zero-point motion is large, and its effect on the force constants is left out. In our test, r²SCAN gave LiH 1.5 times its measured conductivity, and NaH 3 times a pressed pellet's.", "A separate calculation of its harmonic spectrum, by frozen waves, found no imaginary mode at its own wavevectors."]}, "run_times": {"this_property": ["Drawing of randomly displaced supercells: 4 s on 4 vCPUs (AMD EPYC).", "r²SCAN+rVV10 single point, 74 runs: from 6 s (90 atoms, 4 k-points) to 24 s (150 atoms, 6 k-points) on 16 vCPUs, summing to 14 min.", "r²SCAN DFPT permittivity and Born charges with their ground state (30 atoms, 36 k-points, further k-points of its own for the field's response): 13 s on 16 vCPUs (AMD EPYC).", "phono3py and FourPhonon, phonon Boltzmann transport with three-phonon scattering and randomly sampled four-phonon processes, after a fit of force constants to given forces (30 atoms, 147 three-phonon q-points): 8.3 min on 16 vCPUs (AMD EPYC).", "Together these used 6.0 vCPU-hours."]}}